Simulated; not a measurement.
{"formula": "GeSe", "space_group": "Pnma", "property": "the gap in a hybrid made for molecules, with unscreened exchange at long range", "method": {"name": "a long-range corrected hybrid, starting from the crystal as relaxed in r²SCAN+rVV10", "program": "dft", "settings": {"hybrid": "LC-wPBE"}, "run_in": "LC-ωPBE", "as_run": ["The DFT code calculated the crystal as relaxed in r²SCAN+rVV10, with no atom moved, in LC-ωPBE, which has no exact exchange at short range and 100% at long range, on PBE."], "in_general": "CAM-B3LYP (Yanai et al., 2004) and LC-ωPBE (Vydrov and Scuseria, 2006) lack a crystal's screening. Spin–orbit coupling and zero-point motion are left out. Allowing for those, in our tests CAM-B3LYP's gaps were 1 to 3 eV too wide in semiconductors and main-group oxides, and LC-ωPBE's 4 to 5, reaching 5 and 7 with partly filled d shells. CAM-B3LYP was within about 1 eV in alkali halides and alkaline-earth fluorides. The DFT code gives the levels and the moments. Our own scripts find the band edges, taking levels between the k-mesh's points from a like hybrid of shorter range."}, "notes": ["The DFT code calculated the crystal as relaxed in r²SCAN+rVV10, with no atom moved, in LC-ωPBE, which has no exact exchange at short range and 100% at long range, on PBE."], "values": {"band_gap_by_LC-ωPBE_in_eV": 5.43}, "structure": {"cell": {"a": 10.957, "b": 3.798, "c": 4.547}, "sites": [["Ge", "4c", 0.1242, 0.25, 0.1164], ["Se", "4c", 0.3518, 0.25, 0.9896]], "relaxed_in": "r²SCAN+rVV10", "starting_structure": "a measured one from the Crystallography Open Database"}, "notes_on_the_results": {"notes": ["Band gap (LC-ωPBE): 5.43 eV, direct, at Γ. r²SCAN+rVV10's own gap is 1.03 eV, and direct."]}, "run_times": {"this_calculation": ["LC-ωPBE single point (8 atoms, 108 k-points): 1.7 min on 16 vCPUs (AMD EPYC).", "The DFT code, double-range-separated hybrid single point with band energies (8 atoms, 108 k-points, bands at 6 k-points): 2.4 min on 16 vCPUs (Intel Xeon).", "Together these used 65 vCPU-minutes."]}}